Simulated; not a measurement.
{"formula": "PuSb4O12", "space_group": "Im-3", "property": "relaxed structure and formation energy", "method": {"name": "r²SCAN", "program": "dft", "known_error": "On compounds of Pa to Cm in our tests, with or without rVV10, it missed over 50 measured formation enthalpies by 0.07 to 0.08 eV per atom and 147 volumes by 2.2% on average."}, "notes": ["A learned potential took the relaxation's first steps, and DFT finished it. No distortion of lower symmetry was looked for, except any that an order of spins or orbitals brings, so the crystal may be unstable against one.", "The values with spin–orbit coupling rest on a further run, with no atom moved and the spins started along c. All the others leave it out. With Pa to Cm we haven't tested the coupling's effect on the formation energy against measurement, and it can differ much between functionals and between programs.", "The hull is built from a list of measured and predicted phases of these elements, in the same method. Most of those were relaxed by a learned potential and then loosely by DFT, which in a few left the potential's cell as it was.", "In our tests the cohesive energies of Th to Cm missed by up to 1 eV per atom.", "The density takes Pu's mass number as 244.", "Our list of phases has no other structure of this formula, so none was compared.", "A partly filled 5f shell has several states in r²SCAN, and a calculation can end in one that is up to 0.1 eV per atom above the lowest, with another gap and another ranking of the magnetic orders.", "The moments on plutonium are the spins alone, without the orbital moment, which opposes the spin and is usually as large or larger. The real moments on plutonium, and their order, may be quite different, or they may vanish.", "Plutonium has no stable isotope, so this crystal is radioactive.", "With spin–orbit coupling a gap in r²SCAN is usually too narrow, so it needn't be nearer the real one than the gap without.", "r²SCAN can choose the wrong magnetic order, or give one to a crystal that really has none."], "caution": "Some of these results are doubtful; see the notes after them.", "structure": {"cell": {"a": 7.606}, "sites": [["Pu", "2a", 0, 0, 0], ["Sb", "8c", 0.25, 0.25, 0.25], ["O", "24g", 0, 0.1865, 0.2735]], "relaxed_in": "r²SCAN", "before_relaxation": {"source": "a calculated one from the Alexandria database", "space_group": "Im-3", "cell": {"a": 7.708}, "sites": [["Pu", "2a", 0, 0, 0], ["Sb", "8c", 0.25, 0.25, 0.25], ["O", "24g", 0, 0.1844, 0.2727]]}}, "values": {"formation_energy_eV_per_atom": -1.795, "energy_above_hull_meV_per_atom": 3, "cohesive_energy_eV_per_atom": 4.59, "band_gap_eV": 2.36, "gap_is_direct": false, "least_direct_gap_eV": 2.42, "density_g_per_cm3": 6.97, "volume_Å3_per_atom": 12.94, "magnetic_order": "ferromagnetic", "kind_of_order_is_decided_in_this_method": false, "net_moment_μB_per_formula_unit": 4.0, "formation_energy_with_spin_orbit_eV_per_atom": -1.787, "band_gap_with_spin_orbit_eV": 2.08, "dimensions_of_bonding": 3, "is_polar": false, "nearest_neighbours_Å": {"Sb–O": 1.97, "Pu–O": 2.52}, "neighbours": {"Pu": "12 O at 2.52 Å [PuO₁₂ icosahedron]", "Sb": "6 O at 1.97 Å [SbO₆ octahedron, angles 83 to 97°]", "O": "2 Sb at 1.97 Å (150° apart) and 1 Pu at 2.52 Å"}, "shortest_distances_of_other_pairs_Å": {"Pu–Sb": 3.29, "Sb–Sb": 3.8}, "lowest_mixture_of_other_formulas": [{"formula": "Sb2O5", "space_group": "C2/c", "share_of_atoms": 0.824, "formation_energy_eV_per_atom": -1.415}, {"formula": "PuO2", "space_group": "Fm-3m", "share_of_atoms": 0.176, "formation_energy_eV_per_atom": -3.581, "structure_is_from": "the Materials Project"}], "energy_above_that_mixture_meV_per_atom": 3}, "notes_on_the_results": {"notes": ["The lowest orders that were compared lie within 1 meV per magnetic atom of each other, so in this method the crystal would order only below about 10 K, if at all, unless other pairs of spins couple more strongly.", "Through its 12 O, Pu shares faces with 8 Sb. Through its 6 O, Sb shares faces with 2 Pu, and corners with 6 Sb (Sb–O–Sb 150°).", "The formation energy is relative to distorted δ-Pu (not its usual form, antiferromagnetic in r²SCAN, unlike the real metal), rhombohedral Sb and O₂ molecules.", "The magnetic order is undecided, since the lowest states are too close to rank with confidence.", "The band gap is indirect, from H to Γ. Both edges of the gap belong to the majority spin. The least direct gap within one spin lies at Γ. r²SCAN puts the filled 5f levels of plutonium too high and the empty ones too low, so the real gap may be much wider than r²SCAN's, as it was by 1.5 to 2 eV in our tests of three dioxides."]}, "run_times": {"relaxation_and_ground_state": ["The learned potential PET-OMat, first guess at the structure, which DFT may not use (17 atoms): 12 s on 4 vCPUs (AMD EPYC).", "r²SCAN single point, 5 runs (spin-polarised): from 9 s (17 atoms, 3×3×3 k-mesh, light settings) to 48 s (17 atoms, 6×6×6 k-mesh) on 4 vCPUs (Intel Xeon), summing to 2.4 min.", "r²SCAN single point, 2 runs (34 atoms, spin-polarised): 20 s (16 k-points, light settings) and 40 s (108 k-points) on 16 vCPUs (Intel Xeon).", "r²SCAN relaxation (17 atoms, 4×4×4 k-mesh, spin-polarised, 5 steps): 26 s on 16 vCPUs (Intel Xeon).", "r²SCAN single point with band energies, 2 runs (17 atoms, 6×6×6 k-mesh, spin-polarised): 12 s (bands at 10 k-points) and 22 s (bands at 23 k-points) on 16 vCPUs (Intel Xeon).", "r²SCAN single point with band energies (17 atoms, 3×3×3 k-mesh, bands at 9 k-points, spin-polarised): 24 s on 4 vCPUs (Intel Xeon).", "r²SCAN+SOC single point with band energies, 2 runs (17 atoms, 3×3×3 k-mesh): 57 s (bands at 9 k-points) and 4.0 min (with a search for the band edges over many further k-points) on 16 vCPUs (Intel Xeon).", "Together these used 2.0 vCPU-hours."]}}